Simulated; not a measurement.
{"material": "I4/mmm WSi₂(001) on Pm-3m Pd₃Sn(100)", "family": "joints between two conductors", "design": {"substrate": "Pd3Sn", "film": "WSi2", "fit": 1}, "method": "One abrupt interface between two stoichiometric slabs in vacuum, at 0 K, with the film strained to the substrate. Indices are on the axes of each space group's standard setting. Each crystal was relaxed beforehand in r²SCAN+rVV10 in VASP. The learned potential PET-MAD ranked its faces and endings, and with D3 chose the arrangement, and but for magnetic metals and some other magnets set the film's thinning and inner displacements and each slab's far face, which DFT holds as they are. r²SCAN+rVV10 in our DFT code (PAW, 480 eV, dipole correction) relaxed up to 6 Å on each side of the interface, and the same atoms of each slab alone, for up to three pairs of endings. The values are those of the pair with the highest work of separation less the cost of its two cuts, which is the potential's less what the bare slabs gain in DFT.", "check_against_measurements": {"summary": "The works were compared with published values for 30 pairs. The 6 pairs of solid elements, whose values rest on estimated surface energies, were 0.27 J/m² off (root mean square), but the 24 of a metal on a carbide, nitride or boride, mostly measured as liquid drops and then raised by 28% (the median by which the solid metals' calculated surface energies exceed their liquids' measured surface tensions), were 1.3 J/m² too high on average, and their differences hardly beat predicting none (1.15 against 1.26 J/m²). The work functions of 41 faces, nearly all of elements, were 0.31 eV off, and 0.11 eV too low on average. Works between other compounds, and the distance, are unchecked. About a fifth of the library was added after this comparison: most of its magnets, ordered alloys and semimetals, every crystal of over 24 atoms, and those with Pr, Nd or a noble gas.", "properties": {"work of separation": {"bar": "missed, with an error in a change of 1.18 J/m², against a bar of 0.45 and 1.44 for predicting no change", "least_change_taken_as_resolved": "1.45 J/m²"}, "contact potential": {"bar": "missed, with an error in a change of 0.41 eV, against a bar of 0.30 and 0.82 for predicting no change", "least_change_taken_as_resolved": "0.45 eV"}}}, "warnings": ["Nothing tests how far the two crystals would react in time, or whether this interface could be grown. Other faces, endings or oxygen contents can give very different values."], "substrate": {"formula": "Pd3Sn", "space_group": "Pm-3m", "lattice_lengths_A": [3.993, 3.993, 3.993], "face": "(100)", "cells_in_the_ending": 1, "outer_planes_before_relaxing": "Pd₂, PdSn at 2.0 Å", "on_the_relaxed_bare_face": "each element's outermost atom lies at a depth of 0.0 Å for Pd and 1.8 Å for Sn", "bare_work_function_eV": 5.0}, "film": {"formula": "WSi2", "space_group": "I4/mmm", "lattice_lengths_A": [3.204, 3.204, 7.795], "face": "(001)", "cells_in_the_ending": 1, "outer_planes_before_relaxing": "Si, W at 1.3 Å, Si at 2.6 Å", "on_the_relaxed_bare_face": "each element's outermost atom lies at a depth of 0.0 Å for Si and 1.3 Å for W", "note": "The lattice lengths are the unstrained crystal's, and the bare levels the strained film's.", "bare_work_function_eV": 4.66}, "fit": "8 cells of WSi₂(001) on 5 of Pd₃Sn(100), with [1-10] along [012], in 79.7 Å² and 132 atoms; the film is strained by −1.5% and −1.5% in the plane and +0.7% along its normal", "values": {"work_of_separation_J_per_m2": 4.34, "shortest_distance_across_A": 2.27, "contact_potential_eV": -0.34}, "standard_errors": {}, "definitions": {"work_of_separation_J_per_m2": "The energy to part the interface into two relaxed slabs, with the film still strained.", "shortest_distance_across_A": "The shortest distance between an atom of the substrate and one of the film.", "contact_potential_eV": "The film's work function less the substrate's, on the bare faces that join."}, "search": ["the learned potential PET-MAD, with D3's dispersion, relaxed 32 placings of 2 pairs of endings, and has a work of separation of 4.39 J/m² for this one", "Pd₃Sn ends, before relaxing and in one cell of its face, in Pd₂, PdSn at 2.0 Å", "WSi₂ ends, before relaxing and in one cell of its face, in Si, W at 1.3 Å, Si at 2.6 Å"], "other_endings": [], "bonding": "shortest distance across 2.27 Å (Si–Pd, the film's atom first); contacts within 1.17 times their covalent radii and 0.7 Å of both atoms' shortest: Si–Pd 27.6 per nm² at 2.27–2.73 Å, W–Pd 5.0 per nm² at 2.97–3.05 Å", "structure": {"cell_A": [[3.993, 7.986, 0.0], [-7.986, 3.993, 0.0], [0.0, 0.0, 35.84]], "symbols": "Pd Sn Pd Pd Pd Sn Pd Pd Pd Sn Pd Pd Pd Sn Pd Pd Pd Sn Pd Pd Pd Sn Pd Pd Pd Sn Pd Pd Pd Sn Pd Pd Pd Sn Pd Pd Pd Sn Pd Pd Pd Sn Pd Pd Pd Sn Pd Pd Pd Sn Pd Pd Pd Sn Pd Pd Pd Sn Pd Pd Si W Si Si W Si Si W Si Si W Si Si W Si Si W Si Si W Si Si W Si Si W Si Si W Si Si W Si Si W Si Si W Si Si W Si Si W Si Si W Si Si W Si Si W Si Si W Si Si W Si Si W Si Si W Si Si W Si Si W Si", "substrate_atoms": 60, "positions_from_the_learned_potential_A": [[-2.0, 5.99, 6.83], [-3.99, 3.99, 6.87], [-3.99, 5.99, 8.8], [-2.0, 3.99, 8.8], [-2.0, 5.99, 10.79], [-3.99, 3.99, 10.82], [-3.97, 5.99, 12.74], [-1.99, 3.96, 12.81], [-2.01, 5.97, 14.78], [-3.98, 4.02, 14.79], [-3.84, 5.9, 17.04], [-1.97, 3.81, 16.65], [-2.0, 9.98, 6.83], [-3.99, 7.99, 6.87], [-3.99, 9.98, 8.8], [-2.0, 7.99, 8.8], [-2.0, 9.98, 10.79], [-3.99, 7.99, 10.82], [-4.0, 9.96, 12.84], [-2.0, 8.01, 12.83], [-1.89, 10.15, 14.77], [-4.03, 7.93, 14.74], [-4.06, 9.94, 16.58], [-2.01, 8.14, 16.55], [-5.99, 5.99, 6.83], [-0.0, 0.0, 6.87], [-0.0, 2.0, 8.8], [-5.99, 3.99, 8.8], [-5.99, 5.99, 10.79], [3.99, 7.99, 10.82], [0.01, 2.01, 12.86], [-6.0, 4.03, 12.75], [-5.83, 5.98, 14.81], [3.98, 7.97, 14.73], [0.08, 2.02, 16.51], [-6.13, 4.03, 17.01], [2.0, 5.99, 6.83], [-0.0, 3.99, 6.87], [-0.0, 5.99, 8.8], [2.0, 3.99, 8.8], [1.99, 5.99, 10.79], [-0.0, 3.99, 10.82], [-0.03, 6.0, 12.75], [1.99, 3.99, 12.78], [1.86, 6.0, 14.8], [0.01, 4.06, 14.75], [-0.18, 6.07, 17.01], [1.95, 4.05, 17.01], [-2.0, 2.0, 6.83], [-0.0, 7.99, 6.87], [-3.99, 2.0, 8.8], [2.0, 7.99, 8.8], [-2.0, 2.0, 10.79], [-0.0, 7.99, 10.82], [-0.01, 9.98, 12.74], [2.01, 7.96, 12.75], [-2.12, 1.86, 14.78], [0.02, 7.96, 14.78], [-4.04, 2.05, 17.07], [2.09, 7.95, 17.02], [-3.5, 10.61, 29.01], [2.49, 7.62, 27.69], [-3.5, 10.61, 26.44], [2.49, 7.62, 25.13], [-3.5, 10.62, 23.82], [2.49, 7.62, 22.53], [-3.5, 10.58, 21.2], [2.5, 7.63, 20.0], [-3.49, 10.68, 18.65], [-5.5, 6.62, 29.01], [0.49, 3.63, 27.69], [-5.5, 6.62, 26.44], [0.49, 3.63, 25.13], [-5.5, 6.62, 23.82], [0.49, 3.63, 22.51], [-5.51, 6.64, 21.19], [0.5, 3.62, 19.9], [-5.53, 6.44, 18.6], [-2.5, 7.62, 29.01], [-4.5, 8.62, 27.69], [-2.5, 7.62, 26.44], [-4.5, 8.62, 25.13], [-2.51, 7.62, 23.82], [-4.5, 8.62, 22.51], [-2.5, 7.64, 21.21], [-4.51, 8.62, 19.9], [-2.51, 7.5, 18.66], [0.49, 8.62, 29.01], [-1.51, 9.62, 27.69], [0.49, 8.62, 26.44], [-1.51, 9.62, 25.13], [0.49, 8.62, 23.82], [-1.51, 9.61, 22.51], [0.5, 8.63, 21.21], [-1.49, 9.6, 19.92], [0.49, 8.47, 18.68], [-4.5, 3.63, 29.01], [-6.5, 4.62, 27.69], [-4.5, 3.63, 26.44], [-6.5, 4.62, 25.13], [-4.5, 3.63, 23.82], [-6.5, 4.62, 22.53], [-4.51, 3.62, 21.2], [-6.51, 4.61, 19.98], [-4.45, 3.79, 18.63], [-1.5, 4.62, 29.01], [-3.5, 5.62, 27.69], [-1.51, 4.62, 26.44], [-3.5, 5.62, 25.13], [-1.51, 4.63, 23.82], [-3.51, 5.62, 22.53], [-1.5, 4.6, 21.2], [-3.51, 5.63, 20.01], [-1.54, 4.75, 18.66], [1.49, 5.62, 29.01], [-0.51, 6.62, 27.69], [1.49, 5.62, 26.44], [-0.51, 6.62, 25.13], [1.49, 5.62, 23.82], [-0.5, 6.62, 22.53], [1.5, 5.61, 21.18], [-0.5, 6.61, 19.99], [1.58, 5.81, 18.55], [-0.5, 1.63, 29.01], [-2.5, 2.63, 27.69], [-0.51, 1.63, 26.44], [-2.51, 2.63, 25.13], [-0.51, 1.63, 23.82], [-2.51, 2.63, 22.51], [-0.5, 1.66, 21.2], [-2.52, 2.64, 19.92], [-0.56, 1.55, 18.64]], "relaxed_positions_A": [[-2.0, 5.99, 6.83], [-3.99, 3.99, 6.87], [-3.99, 5.99, 8.8], [-2.0, 3.99, 8.8], [-2.0, 5.99, 10.79], [-3.99, 3.99, 10.82], [-3.97, 5.99, 12.75], [-1.99, 3.97, 12.82], [-2.0, 5.98, 14.8], [-3.97, 4.0, 14.77], [-3.87, 5.95, 17.16], [-2.01, 3.86, 16.65], [-2.0, 9.98, 6.83], [-3.99, 7.99, 6.87], [-3.99, 9.98, 8.8], [-2.0, 7.99, 8.8], [-2.0, 9.98, 10.79], [-3.99, 7.99, 10.82], [-4.01, 9.97, 12.84], [-2.0, 8.02, 12.83], [-1.88, 10.14, 14.78], [-4.01, 7.93, 14.76], [-4.06, 9.96, 16.55], [-1.99, 8.12, 16.61], [-5.99, 5.99, 6.83], [-0.0, 0.0, 6.87], [-0.0, 2.0, 8.8], [-5.99, 3.99, 8.8], [-5.99, 5.99, 10.79], [3.99, 7.99, 10.82], [0.01, 2.01, 12.86], [-6.0, 4.02, 12.75], [-5.81, 5.95, 14.82], [3.99, 7.98, 14.71], [0.07, 2.04, 16.51], [-6.14, 3.97, 17.05], [2.0, 5.99, 6.83], [-0.0, 3.99, 6.87], [-0.0, 5.99, 8.8], [2.0, 3.99, 8.8], [1.99, 5.99, 10.79], [-0.0, 3.99, 10.82], [-0.03, 6.0, 12.75], [1.99, 4.0, 12.81], [1.83, 6.04, 14.82], [0.0, 4.08, 14.77], [-0.12, 6.07, 17.15], [1.98, 4.03, 16.93], [-2.0, 2.0, 6.83], [-0.0, 7.99, 6.87], [-3.99, 2.0, 8.8], [2.0, 7.99, 8.8], [-2.0, 2.0, 10.79], [-0.0, 7.99, 10.82], [-0.01, 9.98, 12.74], [2.0, 7.97, 12.75], [-2.12, 1.87, 14.78], [-0.01, 7.98, 14.77], [-4.02, 2.03, 17.17], [2.12, 8.03, 17.04], [-3.49, 10.55, 29.09], [2.49, 7.56, 27.77], [-3.5, 10.55, 26.52], [2.49, 7.55, 25.21], [-3.5, 10.55, 23.9], [2.49, 7.55, 22.59], [-3.52, 10.5, 21.27], [2.51, 7.58, 20.03], [-3.45, 10.58, 18.68], [-5.49, 6.56, 29.09], [0.5, 3.56, 27.77], [-5.49, 6.56, 26.52], [0.49, 3.56, 25.21], [-5.5, 6.56, 23.9], [0.5, 3.57, 22.57], [-5.51, 6.58, 21.21], [0.48, 3.57, 19.92], [-6.01, 6.13, 18.22], [-2.5, 7.55, 29.09], [-4.5, 8.55, 27.77], [-2.5, 7.55, 26.52], [-4.5, 8.55, 25.21], [-2.5, 7.56, 23.9], [-4.51, 8.54, 22.57], [-2.47, 7.59, 21.29], [-4.48, 8.55, 19.94], [-2.5, 7.42, 18.7], [0.5, 8.55, 29.09], [-1.5, 9.55, 27.77], [0.5, 8.55, 26.52], [-1.5, 9.55, 25.21], [0.49, 8.55, 23.9], [-1.5, 9.56, 22.58], [0.51, 8.56, 21.27], [-1.48, 9.55, 19.97], [0.41, 8.3, 18.64], [-4.49, 3.56, 29.09], [-6.49, 4.56, 27.77], [-4.49, 3.56, 26.52], [-6.49, 4.56, 25.21], [-4.5, 3.56, 23.9], [-6.49, 4.57, 22.59], [-4.51, 3.56, 21.26], [-6.51, 4.53, 20.03], [-4.37, 3.83, 18.61], [-1.5, 4.56, 29.09], [-3.5, 5.56, 27.77], [-1.5, 4.56, 26.52], [-3.5, 5.56, 25.21], [-1.5, 4.56, 23.9], [-3.51, 5.56, 22.6], [-1.54, 4.52, 21.28], [-3.49, 5.57, 20.08], [-1.54, 4.71, 18.7], [1.5, 5.56, 29.09], [-0.5, 6.56, 27.77], [1.49, 5.56, 26.52], [-0.5, 6.56, 25.21], [1.49, 5.56, 23.9], [-0.5, 6.55, 22.6], [1.5, 5.54, 21.21], [-0.51, 6.55, 20.07], [1.96, 5.9, 18.29], [-0.5, 1.56, 29.09], [-2.5, 2.56, 27.77], [-0.5, 1.56, 26.52], [-2.5, 2.56, 25.21], [-0.5, 1.57, 23.9], [-2.51, 2.56, 22.58], [-0.48, 1.61, 21.26], [-2.53, 2.56, 19.96], [-0.58, 1.53, 18.66]], "largest_force_eV_per_A": 0.055}, "run_times": ["structure search with the learned potential PET-MAD and D3 (132 atoms): 250 s on 16 vCPUs (AMD EPYC).", "r²SCAN+rVV10 relaxation of a slab in our DFT code, 3 runs (60 to 132 atoms): 35 to 740 s each on 16 vCPUs (AMD EPYC, Intel Xeon).", "r²SCAN+rVV10 single point of a slab in our DFT code, 3 runs (60 to 132 atoms): 35 to 258 s each on 16 vCPUs (AMD EPYC)."]}